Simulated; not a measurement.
{"formula": "Ca3Ga2Cl8", "space_group": "C2/m", "property": "Bader charges", "method": {"name": "r²SCAN+rVV10, with Bader's analysis of the density", "program": "our DFT code", "known_error": "In our tests on over 100 crystals, our DFT code's and VASP's mean charges of an element differed by 0.01 e in the median, and by about 0.3 e at most, in perchlorates, where our DFT code's match a calculation with all the electrons."}, "notes": ["A Bader charge is not an oxidation state: in a salt it's usually smaller, and in an alloy it also counts how the atoms share the space.", "Our own script averages the atoms' charges, and gives any maximum of the density on a bond between two like atoms of a non-metal or metalloid to those atoms.", "The remaining notes are on the crystal's structure and ground state.", "The gap of a halide in r²SCAN+rVV10 is typically 25 to 35% too narrow, by our tests."], "values": {"mean_charges_e": {"Ca": 1.59, "Ga": 0.78, "Cl": -0.79}, "mean_basin_volumes_Å3": {"Ca": 13.0, "Ga": 25.8, "Cl": 34.4}}, "structure": {"cell": {"a": 14.646, "b": 8.025, "c": 6.927, "beta": 108.92}, "sites": [["Ca", "2a", 0, 0, 0], ["Ca", "4h", 0, 0.2579, 0.5], ["Ga", "4i", 0.2828, 0, 0.8502], ["Cl", "4i", 0.1043, 0, 0.4065], ["Cl", "4i", 0.3862, 0, 0.5669], ["Cl", "8j", 0.1089, 0.2386, 0.9016]], "relaxed_in": "r²SCAN+rVV10", "starting_structure": "a calculated one from the Alexandria database"}, "ground_state": {"method": "r²SCAN+rVV10", "program": "our DFT code", "energy_above_hull_meV_per_atom": 101, "magnetic_order": "none"}, "notes_on_the_results": {"notes": ["The basins leave out 5% of the cell, where the density is under 0.001 electrons per bohr³."]}, "run_times": {"this_property": ["Our DFT code, r²SCAN+rVV10 single point with Bader charges (13 atoms, 120 k-points): 15 s on 16 vCPUs (Intel Xeon)."]}}